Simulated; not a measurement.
{"formula": "Ba2Ni3Fe8Sb2O22", "space_group": "C2/m", "property": "magnetic ground state among collinear orders", "method": {"name": "r²SCAN+U (U = 2.4 eV on Ni and 2.5 eV on Fe)", "program": "dft", "known_error": "On oxides and halides with a U in our tests, it told rightly whether a magnet has a net moment or is an antiferromagnet in 158 of 184, missed measured ordered moments by 0.3 μB on average, and gave an order to 10 of 11 that really have none. Its competing phases and elements may have used any of our builds. Put on one zero, their energies agreed within 0.13 meV per atom in nine of ten, but about one magnetic run in fifty ended in another state."}, "notes": ["The moments are spins alone, and a site's is that within a sphere whose radius is about 0.4 of its atom's shortest bond.", "A label such as Ni1 counts that element's sites, in the structure's order.", "The values with spin–orbit coupling rest on a further run, with no atom moved and the spins started along c. All the others leave it out.", "In our tests on oxides, the gap in r²SCAN with a U missed measured ones by 0.5 eV on average, and was about as often too wide as too narrow.", "With a U, an order of the d orbitals can distort a crystal far more than it really does."], "caution": "Some of these results are doubtful; see the notes after them.", "values": {"magnetic_order": "ferrimagnetic", "kind_of_order_is_decided_in_this_method": false, "net_moment_μB_per_formula_unit": 18.0, "magnetisation_T": 0.48, "site_moments_μB": {"Ni1": 1.63, "Ni2": -1.61, "Fe2": -3.74, "Fe3": 3.95, "Fe1": 3.96, "O1": 0.29, "O4": 0.13, "O6": 0.06, "O2": 0.07, "O3": -0.03, "O8": 0.22, "O5": 0.22}, "with_spin_orbit": {"sizes_of_spin_moments_μB": {"Ni": 1.61, "Fe": {"from": 3.74, "to": 3.95}, "O": {"from": 0.03, "to": 0.29}}, "net_spin_moment_μB_per_formula_unit": 17.99}, "without_it_on_the_same_k_points": {"sizes_of_spin_moments_μB": {"Ni": 1.61, "Fe": {"from": 3.74, "to": 3.96}, "O": {"from": 0.03, "to": 0.29}}, "net_spin_moment_μB_per_formula_unit": 18.0}, "list_of_orders": [{"order": "spins opposed in none of the Fe3–Fe3 pairs at 2.94 Å, all of the Fe3–Ni2 pairs at 3.40 Å, all of the Fe1–Fe2 pairs at 3.48 Å and all of the Ni2–Ni2 pairs at 3.48 Å", "energy_meV_per_magnetic_atom": -129}, {"order": "the ground state's order (spins opposed in none of the Fe3–Fe3 pairs at 2.94 Å, all of the Fe3–Ni2 pairs at 3.40 Å, all of the Fe1–Fe2 pairs at 3.48 Å and none of the Ni2–Ni2 pairs at 3.48 Å)", "energy_meV_per_magnetic_atom": -129}, {"order": "spins opposed in none of the Fe3–Fe3 pairs at 2.94 Å, half of the Fe3–Ni2 pairs at 3.40 Å, all of the Fe1–Fe2 pairs at 3.48 Å and all of the Ni2–Ni2 pairs at 3.48 Å", "energy_meV_per_magnetic_atom": -123}, {"order": "spins opposed in all of the Fe3–Fe3 pairs at 2.94 Å, half of the Fe3–Ni2 pairs at 3.40 Å, all of the Fe1–Fe2 pairs at 3.48 Å and none of the Ni2–Ni2 pairs at 3.48 Å", "energy_meV_per_magnetic_atom": -94}, {"order": "Fe opposed to Ni (spins opposed in none of the Fe3–Fe3 pairs at 2.94 Å, all of the Fe3–Ni2 pairs at 3.40 Å, none of the Fe1–Fe2 pairs at 3.48 Å and none of the Ni2–Ni2 pairs at 3.48 Å)", "energy_meV_per_magnetic_atom": -37}, {"order": "parallel spins", "energy_meV_per_magnetic_atom": 0}]}, "structure": {"cell": {"a": 10.327, "b": 5.901, "c": 14.25, "beta": 90.11}, "sites": [["Ba", "4i", 0.3307, 0, 0.4256], ["Ni", "2a", 0, 0, 0], ["Ni", "4i", 0.0022, 0, 0.6226], ["Fe", "4i", 0.1669, 0, 0.1717], ["Fe", "4i", 0.333, 0, 0.9549], ["Fe", "8j", 0.084, 0.2508, 0.8285], ["Sb", "4i", 0.3336, 0, 0.6762], ["O", "4i", 0.0003, 0, 0.2394], ["O", "4i", 0.1587, 0, 0.9139], ["O", "4i", 0.1816, 0, 0.5938], ["O", "4i", 0.3329, 0, 0.0906], ["O", "4i", 0.4987, 0, 0.2462], ["O", "8j", 0.0789, 0.239, 0.0868], ["O", "8j", 0.0959, 0.2673, 0.4072], ["O", "8j", 0.2498, 0.2498, 0.7558]], "relaxed_in": "r²SCAN+U (U = 2.4 eV on Ni and 2.5 eV on Fe)", "starting_structure": "a calculated one from the Materials Project"}, "ground_state": {"method": "r²SCAN+U", "program": "dft", "energy_above_hull_meV_per_atom": 42}, "notes_on_the_results": {"notes": ["By their coarse meshes of k-points, the list's energies can be several meV off.", "The crystal's relaxation began in space group P-3m1 with 37 atoms in the primitive cell, and didn't keep that symmetry.", "The magnetic order is undecided, since the lowest states are too close to rank with confidence. One of them has opposed spins and no net moment, and the values are for another. Spins are parallel out to 2.99 Å, and opposed in all of the Fe3–Ni2 pairs at 3.39 Å and in all of the Fe1–Ni2 pairs at 3.41 Å.", "No state is clearly lower than this one, of those found from 73 collinear starts. The list's distances and energies, per Ni or Fe atom, are from rougher runs with fewer k-points, on the structure relaxed from parallel spins. With the two compared states relaxed and with the full k-points, this state lies 133 meV per Ni or Fe atom below parallel spins. The gap depends on the order: in r²SCAN+U and on the same k-points, another state, with opposed spins and no net moment, has a gap that is 0.06 eV wider. The list leaves out further states, from −117 up.", "The electrons with a U may settle in several states, and this is the lowest that a search found in this cell. The orbitals with a U have less symmetry than the starting structure, and the atoms were free to follow. A run that starts from free atoms' orbitals, with high parallel spins, ends instead in a metal. That lies 34 meV per atom above the lowest state that a search of the orbitals finds, with both on a starting guess that a learned potential had relaxed and DFT hadn't."]}}